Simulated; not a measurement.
{"film": "amorphous In–Ga–Zn oxide (In:Ga:Zn = 1:1:4)", "defect": "an oxygen vacancy", "method": "Plane-wave PAW DFT in VASP 6.6.1, with the potentials In_d, Ga_d_GW, Zn, O and H, at 450 eV, in a periodic amorphous cell of about 72 metal atoms, made self-consistent at the one k-point (¼, ¼, ¼). Each run begins with a rough one in PBEsol, which in a charged cell gives a BRMIX warning, as it starts from neutral atoms. Every run is a single point at a structure that r²SCAN relaxed in our DFT code, in a cell that a learned potential had quenched. A defect's structure is a minimum from a search about one site. It needn't be the lowest there, nor its charge the stable one. The cell has one defect for about 100 O, and a uniform background cancels any charge. Its O are matched to the perfect film's by the least movement, which also names any vacant site, and a distance from the defect is from the nearest of that site and its H. The O K edge is the absorption of X-rays by one O's 1s electron, in the dipole approximation, as the mean of three polarisations. The cell is made self-consistent, without spin, with a whole 1s electron or half of one taken from that O and from the cell, in the meta-GGA r²SCAN or LAK. With that density held, the empty levels are found at four special k-points. A line's energy is its level, plus the cost in total energy of the whole hole in the same functional, plus one constant for each method, which puts crystalline ZnO's highest peak at 537.6 eV, the median of seven published spectra, which span 1.1 eV. Lines are Gaussians, 1 eV wide at half height, and there are no vibrations or excitations of a second electron. Everything is for 528 to 548 eV. The edge is where the cross-section first reaches 0.25 Mb, the mean energy is weighted by it, and a peak is a maximum that stands out by 3% of the highest. An initial-state shift is the depth of r²SCAN's 1s level with no hole, less the mean in the perfect cell. For that, the levels of the half of the atoms that lie furthest from the defect are aligned with the perfect cell's. The O is the hydroxyl's, or at a vacancy the one within 4 Å whose level the vacancy changes most, up or down. It's compared with the O at the same site of the perfect film. A film's spectrum would be the mean over all its O. In, Ga and Zn count as bonded to O within 2.65, 2.35 and 2.5 Å, and to H within 2.45, 2.2 and 2.25, and H to O within 1.3.", "film's_making": "The film is modelled by 6 cubic, periodic and stoichiometric cells of 156 atoms, with no surface and no hydrogen of their own. A learned potential cooled each from a melt, at 10 K/ps from 1,900 to 700 K, at no pressure. 2 more of this film's cells were dropped for beginning to crystallise. r²SCAN relaxed the cells to zero pressure, though a cube keeps a shear stress of about 1 GPa, and aged them: it put a vacancy (neutral, and +2) or a proton at each O, or a hydride beside each metal atom, relaxed, undid that and relaxed again, and kept any form that was over 0.04 eV lower with no O–O or metal–metal bond. A wider search can still find lower ones. A sputtered or ALD film isn't made so, and its structure may differ.", "known_errors": "At three sites in r²SCAN with a whole hole, a 3×3×3 mesh in place of the four k-points changed the cross-section by 1% on average, and moved the edge and peaks by at most 0.1 eV, though a faint peak can come or go. No larger cell was tried, and no second code has repeated a spectrum.", "lab_check": "Six measured peaks of crystalline β-Ga₂O₃, In₂O₃ and Mg(OH)₂ were compared with our nearest ones. On the scale that we had fixed beforehand, from the highest peaks of ZnO and MgO, r²SCAN's with a whole hole were 1.0 eV off on average, or 30% of the peaks' spacing, which misses our bar of 15%. That matched different peaks of MgO, so after seeing the spectra we set the scale here on ZnO alone. On it the miss is 0.5 eV (15%) with a whole hole in either functional, which is no fresh test. Half a hole does as well on the oxides, but gives no separate first peak in the hydroxide. The heights weren't checked, and we found no measured spectrum of a film like these or of a defect.", "series": "O K edges: oxygen vacancies in amorphous In–Ga–Zn oxide (In:Ga:Zn = 1:1:4)", "cell": {"name": "cell 6, site 118", "atoms_with_no_defect": "In12 Ga12 Zn48 O84", "side_Å": 12.51, "film's_density_g/cm³": 5.7}, "charge": "0", "metals_about_the_vacant_site_in_the_perfect_film": "In2Zn2", "atoms_within_4_Å_of_the_defect_or_described_below,_by_their_numbers_in_this_cell,_xyz_in_Å": "the vacant site: 0.00 0.00 0.00; In 10: 0.60 1.11 -0.84; Zn 46: -0.37 0.52 1.63; Zn 53: -2.14 0.03 -0.38; O 144: -1.60 -1.23 1.33; O 143: 1.84 -0.71 -1.54; O 128: -1.85 -1.07 -1.99; O 110: 2.58 1.48 0.12; Ga 14: -0.78 -2.82 0.84; In 2: 2.03 -2.29 -0.16; O 84: -0.05 -3.03 -0.90; O 81: -1.63 1.99 1.89; O 89: 1.14 0.82 2.91; Zn 62: 2.74 0.38 1.70; O 115: 0.90 -2.70 1.58; O 86: 0.45 1.32 -2.97; O 107: -0.33 3.19 -0.99; O 138: -2.55 1.48 -1.76; Ga 18: -0.72 -2.39 -2.59; Zn 34: -1.46 3.38 0.54; Zn 55: 1.42 -0.31 -3.47; Zn 51: 3.62 0.11 -1.12; O 88: 3.59 -1.10 0.54", "about_this_form": ["In r²SCAN this form's highest filled level lies 0.3 to 0.7 eV under the conduction edge. "], "O": "atom 84", "is": "the most changed O within 4 Å", "neighbours_(and_how_many_O_each_metal_has)": "Ga at 1.90 Å (4 O), Ga at 1.93 Å (4 O), Zn at 2.04 Å (4 O), In at 2.33 Å (5 O)", "from_the_defect_Å": 3.16, "in_the_perfect_film": "Ga at 1.88 Å (4 O), Zn at 1.95 Å (4 O), In at 2.16 Å (6 O)", "moved_from_there_Å": 0.2, "initial-state_shift_in_r²SCAN_eV": 0.68, "of_which_the_change_from_the_perfect_film_eV": 0.8, "absorption_in_the_perfect_film": {"cross-section_in_Mb_at_every_0.5_eV_from_528_eV": {"r²SCAN, whole hole": "0.00 0.00 0.00 0.00 0.00 0.02 0.06 0.15 0.32 0.56 0.91 1.10 0.99 0.87 0.87 0.83 0.73 0.62 0.60 0.66 0.70 0.69 0.63 0.58 0.55 0.52 0.48 0.44 0.43 0.43 0.40 0.38 0.37 0.35 0.33 0.34 0.35 0.37 0.36 0.35 0.39", "r²SCAN, half a hole": "0.00 0.00 0.00 0.00 0.01 0.04 0.10 0.20 0.33 0.55 0.85 1.00 0.95 0.97 1.02 0.96 0.84 0.75 0.77 0.84 0.88 0.87 0.80 0.75 0.72 0.65 0.59 0.55 0.55 0.53 0.50 0.48 0.43 0.40 0.40 0.40 0.42 0.41 0.39 0.42 0.45", "LAK, whole hole": "0.00 0.00 0.00 0.00 0.00 0.02 0.07 0.16 0.32 0.56 0.89 1.06 0.98 0.89 0.86 0.79 0.67 0.58 0.58 0.65 0.69 0.67 0.61 0.56 0.53 0.50 0.46 0.43 0.42 0.42 0.40 0.39 0.37 0.34 0.33 0.33 0.34 0.37 0.35 0.34 0.39"}, "peaks_in_eV_(and_Mb)": {"r²SCAN, whole hole": "533.5 (1.10), 538.1 (0.71)", "r²SCAN, half a hole": "533.5 (1.00), 534.9 (1.02), 538.1 (0.88)", "LAK, whole hole": "533.5 (1.06), 538.1 (0.69)"}, "edge_eV": {"r²SCAN, whole hole": 531.82, "r²SCAN, half a hole": 531.7, "LAK, whole hole": 531.82}, "mean_energy_eV": {"r²SCAN, whole hole": 538.42, "r²SCAN, half a hole": 538.64, "LAK, whole hole": 538.42}}, "absorption_with_the_defect": {"cross-section_in_Mb_at_every_0.5_eV_from_528_eV": {"r²SCAN, whole hole": "0.00 0.00 0.00 0.00 0.00 0.00 0.00 0.01 0.06 0.18 0.40 0.64 0.91 1.12 1.12 0.98 0.90 0.87 0.80 0.73 0.76 0.82 0.85 0.86 0.81 0.76 0.67 0.56 0.48 0.39 0.33 0.32 0.31 0.30 0.30 0.29 0.28 0.27 0.30 0.33 0.33", "r²SCAN, half a hole": "0.00 0.00 0.00 0.00 0.00 0.00 0.01 0.05 0.12 0.24 0.38 0.55 0.79 0.94 0.98 1.03 1.04 0.99 0.87 0.82 0.91 0.99 1.05 1.06 1.07 1.05 0.92 0.78 0.63 0.51 0.46 0.43 0.39 0.38 0.37 0.34 0.32 0.34 0.37 0.38 0.38", "LAK, whole hole": "0.00 0.00 0.00 0.00 0.00 0.00 0.00 0.02 0.07 0.19 0.40 0.62 0.88 1.11 1.11 0.95 0.86 0.83 0.76 0.70 0.73 0.80 0.83 0.83 0.77 0.73 0.65 0.54 0.47 0.39 0.33 0.31 0.31 0.31 0.30 0.29 0.28 0.27 0.29 0.32 0.32"}, "peaks_in_eV_(and_Mb)": {"r²SCAN, whole hole": "534.7 (1.15), 539.3 (0.86)", "r²SCAN, half a hole": "535.8 (1.05), 540.2 (1.08)", "LAK, whole hole": "534.7 (1.14), 539.2 (0.84)"}, "edge_eV": {"r²SCAN, whole hole": 532.68, "r²SCAN, half a hole": 532.52, "LAK, whole hole": 532.66}, "mean_energy_eV": {"r²SCAN, whole hole": 538.71, "r²SCAN, half a hole": 539.09, "LAK, whole hole": 538.71}}, "change_from_the_perfect_film_eV": {"edge": {"r²SCAN, whole hole": 0.86, "r²SCAN, half a hole": 0.82, "LAK, whole hole": 0.84}, "mean energy": {"r²SCAN, whole hole": 0.29, "r²SCAN, half a hole": 0.45, "LAK, whole hole": 0.28}}, "run_times": ["r²SCAN ground state, with core levels and field gradients, in VASP, 2 runs (155 to 156 atoms): 551 to 728 s each on 16 vCPUs (AMD EPYC, Intel Xeon).", "r²SCAN single point with a core hole, and its absorption at that density, in VASP, 2 runs (155 to 156 atoms): 1,823 to 1,965 s each on 16 vCPUs (AMD EPYC, Intel Xeon).", "r²SCAN single point with half a core hole, and its absorption at that density, in VASP, 2 runs (155 to 156 atoms): 1,671 to 1,920 s each on 16 vCPUs (Intel Xeon).", "LAK single point with a core hole, and its absorption at that density, in VASP, 2 runs (155 to 156 atoms): 1,550 to 2,574 s each on 16 vCPUs (AMD EPYC).", "LAK ground state, with core levels and field gradients, in VASP, 2 runs (155 to 156 atoms): 534 to 633 s each on 16 vCPUs (Intel Xeon)."]}